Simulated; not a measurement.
{"material": "β-Al₀.₅In₀.₂₅Ga₁.₂₅O₃/β-Ga₂O₃ on β-Al₀.₅Ga₁.₅O₃(010)", "family": "junctions of β-Ga₂O₃'s alloys", "design": {"substrate": "beta-Al0.5Ga1.5O3", "face": "010", "first": "beta-Al0.5In0.25Ga1.25O3", "second": "beta-Ga2O3"}, "junction": "β-Al₀.₅In₀.₂₅Ga₁.₂₅O₃/β-Ga₂O₃ on β-Al₀.₅Ga₁.₅O₃(010)", "structure": "β-gallia", "substrate": "β-Al₀.₅Ga₁.₅O₃", "face": "(010)", "method": {"program": "dft", "version": "0.2.0 for most permittivities and relaxations of superlattices", "settings": "PAW at 520 eV. Each layer is relaxed in r²SCAN as a strained bulk crystal. Its band edges are those of a dielectric-dependent hybrid, which is PBE0 with its share of exact exchange set once to the inverse of the layer's electronic permittivity in r²SCAN. r²SCAN adds the shifts from a finer k-mesh and from spin–orbit coupling. The potentials at the atoms of an r²SCAN superlattice line up the two layers, whose middles are held while the interfaces relax, and the barriers are the mean of its two interfaces'."}, "check_against_measurements": {"summary": "The barrier for electrons was compared with 10 measured junctions of β-(Al,Ga)₂O₃ on β-Ga₂O₃ (Bhuiyan et al., 2020, 2021 and 2023; Wakabayashi et al., 2018), each a valence offset from photoemission plus measured gaps, with up to 52% Al, which was rounded to eighths. Its mean error was 0.07 eV in a value and 0.12 eV in a change between two junctions, but nine of the ten come from one laboratory and are uncertain by 0.15 to 0.2 eV, and four are on (100), which isn't offered here since its calculated value depends by up to 0.2 eV on where the alloy's cell is cut. The barrier for holes, on which the type of alignment rests, failed its check, and the face's effect, alloys with In or more Al, other substrates and the gaps are unchecked.", "properties": {"barrier for electrons": {"bar": "met", "least_change_taken_as_resolved": "0.2 eV"}}, "failed": {"barrier for holes": "an error in a change of 0.133 eV, against a bar of 0.06 and 0.125 for predicting no change"}}, "warnings": "An alloy is one small ordered cell, the interfaces are undoped, and the atoms don't vibrate. Whether a layer could be grown, or would relax its strain, separate or take another structure, is untested.", "definitions": "The barrier for electrons is the second layer's conduction edge less the first's, and that for holes is the first's valence edge less the second's. Of the four methods, the last is the result, and the only one that the check against measurements speaks of. The substrate only sets the lattice in the plane. Strain is positive under tension, against a lattice that in an alloy is interpolated linearly between calculated ones.", "barriers_from_the_first_layer_into_the_second_eV": {"r²SCAN": {"electrons": -0.205, "holes": 0.243}, "HSE06": {"electrons": -0.162, "holes": 0.244}, "dielectric-dependent hybrid": {"electrons": -0.21, "holes": 0.157}, "that hybrid with spin–orbit coupling": {"electrons": -0.211, "holes": 0.157}}, "calculated_alignment": "staggered (type II)", "layers": [{"material": "β-Al₀.₅In₀.₂₅Ga₁.₂₅O₃", "is_an_ordered_model_of_an_alloy": true, "strains_along_the_cell_vectors_in_the_plane_percent": [-0.91, -1.48], "principal_strains_in_the_plane_percent": [-1.81, -0.78], "strain_along_the_growth_percent": 0.57, "mean_bonds_A": {"In–O": 2.122, "Ga–O": 1.987, "Al–O": 1.948, "Ga–O in tetrahedra": 1.838}, "electronic_permittivity_r2scan": 3.58, "share_of_exact_exchange": 0.279, "orbitals_of_the_edges_r2scan": {"valence": {"O 2p": 0.983, "Ga 3d": 0.01}, "conduction": {"O 2s": 0.298, "O 2p": 0.067, "In 5s": 0.13, "Ga 4s": 0.417, "Ga 4p": 0.006, "Al 3s": 0.075}}, "gap_eV": {"r²SCAN": 3.09, "HSE06": 4.194, "dielectric-dependent hybrid": 5.212, "that hybrid with spin–orbit coupling": 5.213}, "structure_before_relaxing_A": {"symbols": ["O", "O", "O", "O", "O", "O", "O", "O", "O", "O", "O", "O", "In", "Ga", "Al", "Al", "Ga", "Ga", "Ga", "Ga"], "cell": [[5.761, 0.0, 0.0], [-2.910677, 11.787965, 0.0], [0.0, 0.0, 3.077999]], "positions": [[0.153448, 1.945014, 0.0], [2.739896, 2.039318, 0.0], [0.036881, 5.846831, 0.0], [2.813442, 5.941134, 0.0], [0.110427, 9.748647, 0.0], [2.696875, 9.842951, 0.0], [4.26878, 0.047152, 1.539], [1.565766, 3.854665, 1.539], [4.152213, 3.948968, 1.539], [-1.30189, 7.838997, 1.539], [1.284557, 7.933301, 1.539], [-1.418457, 11.740813, 1.539], [2.962416, 4.007908, 0.0], [-0.112093, 7.780057, 0.0], [1.343246, 1.886074, 1.539], [1.507077, 9.901891, 1.539], [4.318034, 1.060917, 0.0], [-1.467711, 10.727048, 0.0], [-0.012373, 4.833066, 1.539], [2.862695, 6.954899, 1.539]]}, "structure_after_relaxing_A": {"symbols": ["O", "O", "O", "O", "O", "O", "O", "O", "O", "O", "O", "O", "In", "Ga", "Al", "Al", "Ga", "Ga", "Ga", "Ga"], "cell": [[5.761, 0.0, 0.0], [-2.910677, 11.787965, 0.0], [0.0, 0.0, 3.071552]], "positions": [[0.164342, 1.794795, 0.0], [2.648511, 1.860521, 0.0], [0.088618, 5.914177, 0.0], [2.85078, 6.115742, 0.0], [0.144751, 9.809777, 0.0], [2.640448, 9.856902, 0.0], [4.267594, -0.03274, 1.535776], [1.451558, 3.716011, 1.535776], [4.320974, 3.874644, 1.535776], [-1.25332, 7.932058, 1.535776], [1.293993, 8.052288, 1.535776], [-1.469844, 11.71542, 1.535776], [2.946134, 4.004137, 0.0], [-0.072661, 7.851509, 0.0], [1.278232, 1.76173, 1.535776], [1.491155, 9.942243, 1.535776], [4.287112, 0.977788, 0.0], [-1.494451, 10.710994, 0.0], [0.034346, 4.897886, 1.535776], [2.884959, 7.123769, 1.535776]]}}, {"material": "β-Ga₂O₃", "is_an_ordered_model_of_an_alloy": false, "strains_along_the_cell_vectors_in_the_plane_percent": [-0.83, -0.91], "principal_strains_in_the_plane_percent": [-0.95, -0.81], "strain_along_the_growth_percent": 0.55, "mean_bonds_A": {"Ga–O": 1.991, "Ga–O in tetrahedra": 1.839}, "electronic_permittivity_r2scan": 3.76, "share_of_exact_exchange": 0.266, "orbitals_of_the_edges_r2scan": {"valence": {"O 2p": 0.986, "Ga 4p": 0.005, "Ga 3d": 0.007}, "conduction": {"O 2s": 0.322, "O 2p": 0.01, "Ga 4s": 0.659, "Ga 4p": 0.008}}, "gap_eV": {"r²SCAN": 3.127, "HSE06": 4.277, "dielectric-dependent hybrid": 5.158, "that hybrid with spin–orbit coupling": 5.159}, "structure_before_relaxing_A": {"symbols": ["O", "O", "O", "O", "O", "O", "O", "O", "O", "O", "O", "O", "Ga", "Ga", "Ga", "Ga", "Ga", "Ga", "Ga", "Ga"], "cell": [[5.761, 0.0, 0.0], [-2.910677, 11.787965, 0.0], [0.0, 0.0, 3.055214]], "positions": [[0.153448, 1.945014, 0.0], [2.739896, 2.039318, 0.0], [0.036881, 5.846831, 0.0], [2.813442, 5.941134, 0.0], [0.110427, 9.748647, 0.0], [2.696875, 9.842951, 0.0], [4.26878, 0.047152, 1.527607], [1.565766, 3.854665, 1.527607], [4.152213, 3.948968, 1.527607], [-1.30189, 7.838997, 1.527607], [1.284557, 7.933301, 1.527607], [-1.418457, 11.740813, 1.527607], [2.962416, 4.007908, 0.0], [-0.112093, 7.780057, 0.0], [1.343246, 1.886074, 1.527607], [1.507077, 9.901891, 1.527607], [4.318034, 1.060917, 0.0], [-1.467711, 10.727048, 0.0], [-0.012373, 4.833066, 1.527607], [2.862695, 6.954899, 1.527607]]}, "structure_after_relaxing_A": {"symbols": ["O", "O", "O", "O", "O", "O", "O", "O", "O", "O", "O", "O", "Ga", "Ga", "Ga", "Ga", "Ga", "Ga", "Ga", "Ga"], "cell": [[5.761, 0.0, 0.0], [-2.910677, 11.787965, 0.0], [0.0, 0.0, 3.055749]], "positions": [[0.147411, 1.95062, 0.0], [2.735464, 2.037589, 0.0], [0.026306, 5.850513, 0.0], [2.824017, 5.937453, 0.0], [0.114859, 9.750376, 0.0], [2.702912, 9.837346, 0.0], [4.279355, 0.04347, 1.527875], [1.570197, 3.856394, 1.527875], [4.158251, 3.943363, 1.527875], [-1.307928, 7.844602, 1.527875], [1.280125, 7.931571, 1.527875], [-1.429032, 11.744495, 1.527875], [2.96342, 4.01699, 0.0], [-0.113097, 7.770975, -0.0], [1.342241, 1.876993, 1.527875], [1.508082, 9.910972, 1.527875], [4.314181, 1.061853, -0.0], [-1.463858, 10.726112, 0.0], [-0.00852, 4.83213, 1.527875], [2.858842, 6.955836, 1.527875]]}}], "superlattice": {"thicknesses_A": {"β-Al₀.₅In₀.₂₅Ga₁.₂₅O₃": 10.8, "β-Ga₂O₃": 10.7}, "atoms_held": [2, 5, 9, 12, 16, 19, 22, 25, 29, 32, 36, 39, 44, 47, 50, 53, 58, 61, 64, 67, 71, 74, 78, 81, 85, 88, 93, 96, 100, 103, 107, 110, 113, 116, 121, 124, 127, 130, 135, 138], "structure_before_relaxing_A": {"symbols": ["O", "O", "O", "O", "O", "O", "O", "O", "O", "O", "O", "O", "O", "O", "O", "O", "O", "O", "O", "O", "O", "O", "O", "O", "O", "O", "O", "O", "O", "O", "O", "O", "O", "O", "O", "O", "O", "O", "O", "O", "O", "O", "In", "In", "In", "In", "Ga", "Ga", "Ga", "Al", "Al", "Al", "Al", "Al", "Al", "Al", "Ga", "Ga", "Ga", "Ga", "Ga", "Ga", "Ga", "Ga", "Ga", "Ga", "Ga", "Ga", "Ga", "Ga", "O", "O", "O", "O", "O", "O", "O", "O", "O", "O", "O", "O", "O", "O", "O", "O", "O", "O", "O", "O", "O", "O", "O", "O", "O", "O", "O", "O", "O", "O", "O", "O", "O", "O", "O", "O", "O", "O", "O", "O", "O", "O", "Ga", "Ga", "Ga", "Ga", "Ga", "Ga", "Ga", "Ga", "Ga", "Ga", "Ga", "Ga", "Ga", "Ga", "Ga", "Ga", "Ga", "Ga", "Ga", "Ga", "Ga", "Ga", "Ga", "Ga", "Ga", "Ga", "Ga", "Ga"], "cell": [[5.761, 0.0, 0.0], [-2.910677, 11.787965, 0.0], [0.0, 0.0, 21.445554]], "positions": [[0.164342, 1.794795, 0.0], [0.164342, 1.794795, 3.071552], [0.164342, 1.794795, 6.143104], [0.164342, 1.794795, 9.214656], [2.648511, 1.860521, 3.071552], [2.648511, 1.860521, 6.143104], [2.648511, 1.860521, 9.214656], [0.088618, 5.914177, 0.0], [0.088618, 5.914177, 3.071552], [0.088618, 5.914177, 6.143104], [0.088618, 5.914177, 9.214656], [2.85078, 6.115742, 3.071552], [2.85078, 6.115742, 6.143104], [2.85078, 6.115742, 9.214656], [0.144751, 9.809777, 0.0], [0.144751, 9.809777, 3.071552], [0.144751, 9.809777, 6.143104], [0.144751, 9.809777, 9.214656], [2.640448, 9.856902, 3.071552], [2.640448, 9.856902, 6.143104], [2.640448, 9.856902, 9.214656], [1.356917, 11.755225, 1.535776], [1.356917, 11.755225, 4.607328], [1.356917, 11.755225, 7.67888], [1.451558, 3.716011, 1.535776], [1.451558, 3.716011, 4.607328], [1.451558, 3.716011, 7.67888], [1.451558, 3.716011, 10.750432], [4.320974, 3.874644, 1.535776], [4.320974, 3.874644, 4.607328], [4.320974, 3.874644, 7.67888], [-1.25332, 7.932058, 1.535776], [-1.25332, 7.932058, 4.607328], [-1.25332, 7.932058, 7.67888], [-1.25332, 7.932058, 10.750432], [1.293993, 8.052288, 1.535776], [1.293993, 8.052288, 4.607328], [1.293993, 8.052288, 7.67888], [-1.469844, 11.71542, 1.535776], [-1.469844, 11.71542, 4.607328], [-1.469844, 11.71542, 7.67888], [-1.469844, 11.71542, 10.750432], [2.946134, 4.004137, 0.0], [2.946134, 4.004137, 3.071552], [2.946134, 4.004137, 6.143104], [2.946134, 4.004137, 9.214656], [-0.072661, 7.851509, 3.071552], [-0.072661, 7.851509, 6.143104], [-0.072661, 7.851509, 9.214656], [1.278232, 1.76173, 1.535776], [1.278232, 1.76173, 4.607328], [1.278232, 1.76173, 7.67888], [1.491155, 9.942243, 1.535776], [1.491155, 9.942243, 4.607328], [1.491155, 9.942243, 7.67888], [1.491155, 9.942243, 10.750432], [4.287112, 0.977788, 0.0], [4.287112, 0.977788, 3.071552], [4.287112, 0.977788, 6.143104], [4.287112, 0.977788, 9.214656], [-1.494451, 10.710994, 3.071552], [-1.494451, 10.710994, 6.143104], [-1.494451, 10.710994, 9.214656], [0.034346, 4.897886, 1.535776], [0.034346, 4.897886, 4.607328], [0.034346, 4.897886, 7.67888], [2.884959, 7.123769, 1.535776], [2.884959, 7.123769, 4.607328], [2.884959, 7.123769, 7.67888], [2.884959, 7.123769, 10.750432], [0.147411, 1.95062, 12.278306], [0.147411, 1.95062, 15.334055], [0.147411, 1.95062, 18.389804], [2.735464, 2.037589, 12.278306], [2.735464, 2.037589, 15.334055], [2.735464, 2.037589, 18.389804], [2.735464, 2.037589, -0.0], [0.026306, 5.850513, 12.278306], [0.026306, 5.850513, 15.334055], [0.026306, 5.850513, 18.389804], [2.824017, 5.937453, 12.278306], [2.824017, 5.937453, 15.334055], [2.824017, 5.937453, 18.389804], [2.824017, 5.937453, -0.0], [0.114859, 9.750376, 12.278306], [0.114859, 9.750376, 15.334055], [0.114859, 9.750376, 18.389804], [2.702912, 9.837346, 12.278306], [2.702912, 9.837346, 15.334055], [2.702912, 9.837346, 18.389804], [2.702912, 9.837346, -0.0], [4.279355, 0.04347, 10.750432], [4.279355, 0.04347, 13.806181], [4.279355, 0.04347, 16.86193], [4.279355, 0.04347, 19.917679], [1.570197, 3.856394, 13.806181], [1.570197, 3.856394, 16.86193], [1.570197, 3.856394, 19.917679], [4.158251, 3.943363, 10.750432], [4.158251, 3.943363, 13.806181], [4.158251, 3.943363, 16.86193], [4.158251, 3.943363, 19.917679], [-1.307928, 7.844602, 13.806181], [-1.307928, 7.844602, 16.86193], [-1.307928, 7.844602, 19.917679], [1.280125, 7.931571, 10.750432], [1.280125, 7.931571, 13.806181], [1.280125, 7.931571, 16.86193], [1.280125, 7.931571, 19.917679], [-1.429032, 11.744495, 13.806181], [-1.429032, 11.744495, 16.86193], [-1.429032, 11.744495, 19.917679], [2.96342, 4.01699, 12.278306], [2.96342, 4.01699, 15.334055], [2.96342, 4.01699, 18.389804], [-0.113097, 7.770975, 12.278306], [-0.113097, 7.770975, 15.334055], [-0.113097, 7.770975, 18.389804], [-0.113097, 7.770975, -0.0], [1.342241, 1.876993, 10.750432], [1.342241, 1.876993, 13.806181], [1.342241, 1.876993, 16.86193], [1.342241, 1.876993, 19.917679], [1.508082, 9.910972, 13.806181], [1.508082, 9.910972, 16.86193], [1.508082, 9.910972, 19.917679], [4.314181, 1.061853, 12.278306], [4.314181, 1.061853, 15.334055], [4.314181, 1.061853, 18.389804], [-1.463858, 10.726112, 12.278306], [-1.463858, 10.726112, 15.334055], [-1.463858, 10.726112, 18.389804], [-1.463858, 10.726112, -0.0], [-0.00852, 4.83213, 10.750432], [-0.00852, 4.83213, 13.806181], [-0.00852, 4.83213, 16.86193], [-0.00852, 4.83213, 19.917679], [2.858842, 6.955836, 13.806181], [2.858842, 6.955836, 16.86193], [2.858842, 6.955836, 19.917679]]}, "structure_after_relaxing_A": {"symbols": ["O", "O", "O", "O", "O", "O", "O", "O", "O", "O", "O", "O", "O", "O", "O", "O", "O", "O", "O", "O", "O", "O", "O", "O", "O", "O", "O", "O", "O", "O", "O", "O", "O", "O", "O", "O", "O", "O", "O", "O", "O", "O", "In", "In", "In", "In", "Ga", "Ga", "Ga", "Al", "Al", "Al", "Al", "Al", "Al", "Al", "Ga", "Ga", "Ga", "Ga", "Ga", "Ga", "Ga", "Ga", "Ga", "Ga", "Ga", "Ga", "Ga", "Ga", "O", "O", "O", "O", "O", "O", "O", "O", "O", "O", "O", "O", "O", "O", "O", "O", "O", "O", "O", "O", "O", "O", "O", "O", "O", "O", "O", "O", "O", "O", "O", "O", "O", "O", "O", "O", "O", "O", "O", "O", "O", "O", "Ga", "Ga", "Ga", "Ga", "Ga", "Ga", "Ga", "Ga", "Ga", "Ga", "Ga", "Ga", "Ga", "Ga", "Ga", "Ga", "Ga", "Ga", "Ga", "Ga", "Ga", "Ga", "Ga", "Ga", "Ga", "Ga", "Ga", "Ga"], "cell": [[5.761, 0.0, 0.0], [-2.910677, 11.787965, 0.0], [0.0, 0.0, 21.445554]], "positions": [[0.143304, 1.860171, 0.071338], [0.161526, 1.808439, 3.08638], [0.164342, 1.794795, 6.143104], [0.131457, 1.851147, 9.155474], [2.648313, 1.866991, 3.086553], [2.648511, 1.860521, 6.143104], [2.668128, 1.882874, 9.158157], [0.046668, 5.874348, -0.01726], [0.085079, 5.904667, 3.069127], [0.088618, 5.914177, 6.143104], [0.051972, 5.877204, 9.238172], [2.849993, 6.115494, 3.080012], [2.85078, 6.115742, 6.143104], [2.82988, 6.106243, 9.196188], [0.131682, 9.786034, 0.05842], [0.143158, 9.807428, 3.079129], [0.144751, 9.809777, 6.143104], [0.139506, 9.792168, 9.221056], [2.642449, 9.850093, 3.087018], [2.640448, 9.856902, 6.143104], [2.632542, 9.861729, 9.19882], [1.356214, 11.749012, 1.55707], [1.356917, 11.755225, 4.607328], [1.349534, 11.742658, 7.670287], [1.47106, 3.730941, 1.532559], [1.451558, 3.716011, 4.607328], [1.467503, 3.727519, 7.690113], [1.518552, 3.814068, 10.847178], [4.320299, 3.869885, 1.520313], [4.320974, 3.874644, 4.607328], [4.313523, 3.886926, 7.694169], [-1.252812, 7.915405, 1.544735], [-1.25332, 7.932058, 4.607328], [-1.252893, 7.929772, 7.68347], [-1.282087, 7.884633, 10.753889], [1.284184, 8.035037, 1.552586], [1.293993, 8.052288, 4.607328], [1.288013, 8.043708, 7.678989], [-1.469078, 11.735856, 1.555482], [-1.469844, 11.71542, 4.607328], [-1.472398, 11.72088, 7.678936], [-1.44713, 11.707761, 10.737722], [2.971376, 4.016475, -0.041379], [2.953472, 4.014104, 3.065156], [2.946134, 4.004137, 6.143104], [2.971953, 4.016013, 9.263679], [-0.072629, 7.83838, 3.075453], [-0.072661, 7.851509, 6.143104], [-0.083814, 7.81898, 9.227681], [1.296554, 1.787681, 1.574355], [1.278232, 1.76173, 4.607328], [1.293537, 1.778435, 7.655642], [1.477586, 9.92841, 1.573452], [1.491155, 9.942243, 4.607328], [1.487189, 9.929196, 7.669577], [1.480106, 9.923608, 10.718903], [4.29396, 0.992988, 0.043713], [4.287993, 0.987115, 3.082316], [4.287112, 0.977788, 6.143104], [4.286763, 0.96826, 9.19555], [-1.495755, 10.708258, 3.077378], [-1.494451, 10.710994, 6.143104], [-1.4958, 10.697985, 9.201225], [0.039804, 4.886056, 1.533394], [0.034346, 4.897886, 4.607328], [0.040931, 4.891675, 7.681189], [2.880632, 7.124855, 1.546897], [2.884959, 7.123769, 4.607328], [2.88427, 7.122035, 7.676007], [2.863912, 7.046294, 10.767674], [0.134385, 1.887461, 12.275476], [0.147411, 1.95062, 15.334055], [0.14812, 1.903995, 18.388764], [2.72336, 2.011842, 12.28123], [2.735464, 2.037589, 15.334055], [2.721479, 2.019434, 18.392398], [2.666987, 1.88532, 0.070591], [0.052089, 5.901796, 12.305884], [0.026306, 5.850513, 15.334055], [0.04911, 5.893485, 18.361915], [2.828567, 5.955385, 12.258463], [2.824017, 5.937453, 15.334055], [2.832026, 5.953059, 18.409215], [2.833138, 6.103043, 0.030924], [0.128069, 9.77346, 12.233836], [0.114859, 9.750376, 15.334055], [0.119683, 9.764626, 18.381377], [2.660799, 9.844428, 12.206377], [2.702912, 9.837346, 15.334055], [2.70007, 9.82296, 18.400267], [2.667261, 9.84245, 0.087605], [4.271395, -0.020857, 10.746731], [4.271683, 0.034959, 13.812139], [4.279355, 0.04347, 16.86193], [4.27587, 0.037468, 19.921643], [1.56405, 3.850903, 13.811098], [1.570197, 3.856394, 16.86193], [1.521451, 3.817293, 19.825009], [4.23891, 3.911485, 10.913455], [4.161384, 3.953931, 13.830495], [4.158251, 3.943363, 16.86193], [4.241849, 3.905749, 19.761803], [-1.313398, 7.866834, 13.806374], [-1.307928, 7.844602, 16.86193], [-1.286647, 7.895964, 19.91659], [1.290707, 8.016697, 10.745043], [1.285733, 7.945381, 13.805615], [1.280125, 7.931571, 16.86193], [1.276312, 7.969627, 19.922739], [-1.440491, 11.718202, 13.794581], [-1.429032, 11.744495, 16.86193], [-1.453138, 11.697522, 19.930664], [2.951466, 4.001959, 12.332271], [2.96342, 4.01699, 15.334055], [2.950097, 4.006678, 18.347337], [-0.101518, 7.813379, 12.287436], [-0.113097, 7.770975, 15.334055], [-0.105904, 7.804999, 18.378118], [-0.089964, 7.81611, 0.000216], [1.284792, 1.818799, 10.723996], [1.333804, 1.849958, 13.794038], [1.342241, 1.876993, 16.86193], [1.291548, 1.817655, 19.942712], [1.517535, 9.91714, 13.790715], [1.508082, 9.910972, 16.86193], [1.517517, 9.930427, 19.948134], [4.289357, 1.022495, 12.26213], [4.314181, 1.061853, 15.334055], [4.298492, 1.055875, 18.392358], [-1.485736, 10.698687, 12.262632], [-1.463858, 10.726112, 15.334055], [-1.469813, 10.718711, 18.384664], [-1.482258, 10.711964, 0.037278], [0.00711, 4.877691, 10.793356], [-0.007253, 4.840872, 13.80637], [-0.00852, 4.83213, 16.86193], [0.007891, 4.874942, 19.874524], [2.86142, 6.958353, 13.802409], [2.858842, 6.955836, 16.86193], [2.871841, 7.034484, 19.901289]]}}, "run_times": ["r²SCAN relaxation of a strained layer in the DFT code, 2 runs (20 atoms): 35 to 46 s each on 16 vCPUs (AMD EPYC, Intel Xeon).", "r²SCAN bands and permittivity of a strained layer in the DFT code, 2 runs (20 atoms): 77 to 166 s each on 16 vCPUs (AMD EPYC).", "r²SCAN, HSE06, dielectric-dependent hybrid and spin–orbit levels of a strained layer in the DFT code, 2 runs (20 atoms): 64 to 90 s each on 16 vCPUs (AMD EPYC).", "r²SCAN relaxation of the superlattice (140 atoms): 119 s on 16 vCPUs (AMD EPYC)."]}